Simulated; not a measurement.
{"material": "amorphous C₈₃Si₁₇ at 2.499 g/cm³", "nominal_atomic_percent": {"C": 83.0, "Si": 17.0}, "how_its_cells_were_made": "Learned potentials (NEPs) cooled 6 melts of about 100 atoms (starting temperature 4100 to 4800 K) at 36 to 670 K/ps, at the stated density. Of several coolings of each, the amorphous one of lowest energy was annealed by the learned potential PET-MAD. The amorphous ones were 5 from NEP89. VASP, in r²SCAN+rVV10 without spin, then relaxed each glass's atoms at 0 K. Springs hindered gas molecules from forming while it was hot. The density is an input. So fast a quench leaves far more dangling bonds than a real film has, and the composition may really crystallise or unmix.", "remarks": ["Some of these results are doubtful; see the notes after them."], "cell": "Number 1 of 5. One cell's values scatter about the glass's.", "atoms_in_the_cell": {"C": 83, "Si": 17}, "structure": {"method": "A learned potential's quench, last relaxed in r²SCAN+rVV10 by our DFT code.", "cubic_cell_side_angstrom": 9.932, "positions_angstrom": {"C": [[6.23, 9.83, 4.4], [1.7, 8.31, 4.35], [3.72, 8.71, 2.91], [6.07, 8.29, 8.85], [6.32, 0.35, 5.88], [7.61, 9.78, 6.99], [2.26, 8.96, 8.94], [3.42, 2.28, 4.55], [8.23, 4.2, 0.14], [5.77, 7.32, 2.26], [4.31, 7.1, 6.09], [3.81, 2.12, 7.34], [7.65, 5.35, 2.19], [3.46, 0.72, 7.67], [5.94, 1.32, 0.82], [0.27, 0.14, 6.21], [1.16, 4.75, 8.67], [7.39, 2.0, 8.86], [5.2, 1.83, 9.65], [7.3, 8.7, 8.18], [6.52, 1.82, 6.39], [6.59, 3.65, 4.29], [2.25, 0.28, 8.26], [5.39, 2.47, 7.27], [4.72, 8.82, 8.7], [8.65, 2.49, 5.4], [0.89, 4.19, 0.17], [5.48, 0.97, 2.12], [0.17, 0.34, 3.08], [6.97, 6.61, 2.83], [6.09, 7.21, 9.79], [4.52, 9.72, 7.67], [5.22, 9.48, 6.45], [3.53, 8.41, 9.42], [0.26, 4.34, 7.68], [1.92, 4.48, 1.23], [0.27, 1.27, 7.17], [9.25, 5.68, 1.71], [2.24, 6.96, 0.96], [1.1, 1.25, 8.27], [2.11, 5.81, 1.92], [8.21, 1.11, 1.36], [9.43, 4.56, 0.68], [2.44, 5.39, 8.3], [8.46, 7.15, 9.81], [2.79, 2.15, 1.01], [6.97, 4.34, 5.75], [0.2, 4.71, 4.43], [3.48, 6.45, 3.86], [7.63, 6.92, 4.04], [3.53, 7.44, 0.54], [5.1, 8.16, 3.07], [6.47, 0.49, 3.03], [3.27, 5.57, 2.82], [2.84, 3.55, 1.61], [7.77, 0.45, 2.54], [1.0, 8.32, 9.25], [0.43, 7.51, 4.2], [5.01, 6.92, 0.93], [5.54, 8.65, 4.38], [8.5, 8.15, 8.77], [2.81, 1.23, 3.98], [4.94, 8.34, 5.7], [8.23, 3.28, 8.92], [7.3, 1.35, 0.37], [7.11, 5.09, 0.79], [8.83, 9.78, 3.29], [9.83, 8.52, 8.38], [5.96, 2.2, 8.62], [7.22, 2.83, 5.44], [3.97, 4.29, 2.42], [9.01, 2.17, 6.89], [2.93, 7.89, 3.68], [7.71, 4.18, 3.31], [7.72, 1.4, 7.4], [4.03, 6.07, 5.14], [8.83, 9.28, 6.17], [4.18, 4.64, 5.48], [0.09, 8.74, 6.93], [9.57, 6.83, 0.7], [7.23, 6.47, 0.09], [9.11, 3.39, 7.87], [0.95, 7.4, 0.42]], "Si": [[2.95, 3.27, 6.03], [5.43, 4.38, 6.86], [9.27, 3.16, 3.77], [2.85, 6.77, 7.21], [4.7, 3.57, 4.01], [3.61, 0.7, 2.37], [5.15, 5.01, 0.92], [4.07, 4.71, 8.86], [9.85, 1.7, 1.89], [1.09, 2.23, 0.05], [1.05, 7.41, 5.99], [1.07, 4.65, 6.05], [3.63, 2.51, 9.29], [0.55, 5.96, 3.13], [1.32, 0.18, 4.49], [8.25, 5.29, 4.72], [8.64, 8.4, 4.48]]}}, "density": {"method": "It's an input.", "g_per_cm3": 2.5}, "pressure": {"method": "The static pressure at that density, in r²SCAN+rVV10 by our DFT code.", "known_error": "It was within 1.5 GPa of VASP's in 19 films. It depends on the quench, and isn't a prediction of a deposited film's stress.", "gpa": -4.1}, "thermal_conductivity": {"method": "Calculated by the harmonic theory of Allen and Feldman, in r²SCAN+rVV10 without spin, by our plane-wave PAW DFT code. That relaxed the cell's atoms again at its volume, to 0.003 eV/Å, and found its force constants by perturbation theory, at 500 eV and the k-point (¼, ¼, ¼). They were interpolated to 4×4×4 wavevectors. The long-ranged forces of the Born charges are left out in this cell, where the filled and empty levels at that k-point, which may be a defect's, lie within 0.5 eV, and the levels there are smeared by 0.05 eV. A mode's diffusivity sums its couplings to the others by the heat flux, and we gave that sum's delta function a Gaussian's standard deviation of 2.3 meV, which is four spacings of the lower half of the modes. The modes have Bose–Einstein statistics, and the structure is frozen at every temperature. Anharmonicity, the long free paths of sound waves, any electrons' heat and a film's interfaces are left out.", "known_error": "It failed its check, and can read far too low. For 17 films of silicon nitride, silicon and carbon at room temperature, it gave a median 0.7 of the measured value, and 0.4 to 1.0 for eight in ten. It told them apart no better than one constant does. Hydrogenated silicon came out at a third of the measured value, and a bulk diamond-like carbon at under a tenth. Three carbon films read 0.8 to 1.5 at room temperature, and 0.4 to 0.9 at 100 K.", "cautions": ["Some of these results are doubtful; see the notes after them."], "at_300_k_w_per_m_k": 1.38, "along_x_y_and_z_at_300_k_w_per_m_k": [1.68, 1.1, 1.37], "by_temperature_w_per_m_k": {"100 K": 0.432, "150 K": 0.736, "200 K": 0.998, "250 K": 1.21, "300 K": 1.38, "400 K": 1.62, "500 K": 1.77, "600 K": 1.86}, "notes_on_the_results": {"cautions": ["In this cell, halving or doubling the Gaussian changes the value at 100 K by 20%."]}}, "notes_on_the_results": {"remarks": ["1 of the 6 melts ended with crystallites or stacked layers, and is left out."]}, "run_times": ["r²SCAN+rVV10 relaxation, perturbation theory and Allen–Feldman sums in our DFT code (100 atoms): 391 s on 16 vCPUs (AMD EPYC)."]}